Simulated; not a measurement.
{"formula": "KOs2O6", "space_group": "P4_122", "property": "the elastic constants, and the bulk, shear and Young's moduli, in a hybrid", "method": {"name": "small strains in a hybrid, starting from the crystal as relaxed in HSEsol", "program": "dft", "run_in": "HSEsol", "in_general": "The crystal is strained slightly along each independent direction, in the hybrid that relaxed it and its own magnetic order. Each cell's atoms are relaxed on a coarse k-mesh, and r²SCAN's change of stress on a fine one corrects for that, except in a magnetic or correlated insulator, or where a strain nearly closes r²SCAN's gap. The moduli are Hill's means at 0 K. The DFT code relaxes the crystal and each strained cell's atoms, and gives the stresses. Our own scripts combine them and fit the constants.", "caveats": ["Those differ slightly, which adds to the error of any difference between the runs, and can by itself fail a check."]}, "caution": "Some of these results are doubtful; see the notes after them.", "values": {"bulk_modulus_in_GPa": null, "shear_modulus_in_GPa": null, "Young's_modulus_in_GPa": null}, "structure": {"cell": {"a": 7.081, "c": 10.018}, "sites": [["K", "4c", 0.2397, 0.2397, 0.375], ["Os", "4a", 0, 0.2474, 0], ["Os", "4b", 0.5, 0.2528, 0], ["O", "4c", 0.5533, 0.5533, 0.375], ["O", "4c", 0.9487, 0.9487, 0.375], ["O", "8d", 0.0663, 0.4358, 0.8749], ["O", "8d", 0.2482, 0.2496, 0.6833]], "relaxed_in": "HSEsol", "starting_structure": "a measured one from the Crystallography Open Database"}, "notes_on_the_results": {"notes": ["The DFT code strained the relaxed crystal in HSEsol. Its largest moment is 1.00 μB. Its stresses are corrected for a coarse k-mesh by runs of r²SCAN. r²SCAN has next to no gap there, so that correction is rough. In our tests of HSE06 on six metals, a third fewer k-points along each axis of the coarse mesh moved the bulk modulus by up to 1% and the shear modulus by up to 17%. None of the six had moments, and a magnet's moduli may move more.", "Stiffness: a strain of about 2% moves atoms by up to 0.43 Å, too far for the stresses to be taken as linear in it, so there are no reliable elastic constants. The crystal is very soft along that motion, or unstable. Atoms of the site K move furthest, one of them roughly along [1−10], under the strain ε₁ = +1%, ε₂ = +1%, ε₄ = +2.1%, ε₅ = +2.1%, ε₆ = −2% (x along a and y in the plane of a and b).", "A linear fit to the stresses all the same gives, in GPa, C₁₁ = 221, C₁₂ = 66.9, C₁₃ = 87.7, C₃₃ = 246, C₄₄ = 82.2, C₆₆ = 49.0 (atoms relaxed under strains of about 2%, x along a and y in the plane of a and b). Hill's mean of those gives a bulk modulus of 130 GPa and a shear modulus of 70.9 GPa. These numbers may be far off, and don't count as results."], "on_the_method": {"caveats": ["r²SCAN has next to no gap there, so that correction is rough. In our tests of HSE06 on six metals, a third fewer k-points along each axis of the coarse mesh moved the bulk modulus by up to 1% and the shear modulus by up to 17%.", "Its ground state is ferrimagnetic by opposed spins, unequal in size or number, on sites that are all alike in the starting structure."]}}, "run_times": {"this_calculation": ["r²SCAN relaxation in a fixed cell for the elastic constants, 10 runs (36 atoms, 384 k-points, spin-polarised): from 17 min (7 steps) to 1.8 h (16 steps) on 16 vCPUs, summing to 10 h.", "HSEsol relaxation in a fixed cell for the elastic constants, 5 runs (36 atoms, 8 k-points, spin-polarised): from 31 min (8 steps) to 3.1 h (22 steps) on 16 vCPUs, summing to 6.3 h.", "r²SCAN single point for the elastic constants, 14 runs (36 atoms, spin-polarised): from 31 s (8 k-points) to 65 s (18 k-points) on 4 vCPUs (AMD EPYC), summing to 10 min.", "r²SCAN single point for the elastic constants, 4 runs (36 atoms, 18 k-points, spin-polarised): 15 to 21 s each on 16 vCPUs, summing to 70 s.", "r²SCAN single point for the elastic constants, 10 runs (36 atoms, 384 k-points, spin-polarised): 3.3 to 22 min each on 16 vCPUs, summing to 1.7 h.", "HSEsol single point for the elastic constants, 4 runs (36 atoms, 18 k-points, spin-polarised): 10 to 17 min each on 32 vCPUs, summing to 52 min.", "Together these used 323 vCPU-hours."]}}